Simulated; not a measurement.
{"formula": "SnSe", "space_group": "I4/m", "property": "refractive index and optical absorption", "method": {"name": "r²SCAN+rVV10 by independent particles, moved to HSE06's gap, without excitons, local fields, phonons or spin–orbit coupling", "program": "dft", "known_error": "In our tests on 54 crystals with direct gaps over 1.2 eV, it missed the refractive index measured below the gap by 3% on average, while Abbe numbers were about a quarter too high, and absorption near the edge was often only half the measured."}, "notes": ["Local fields would lower the index and the absorption most for light polarised perpendicular to its chains.", "The onsets share the error of HSE06's gap. In our tests on 150 semiconductors to which it gave 1 to 4 eV, HSE06 missed the measured gap by 0.3 eV on average, and was up to about 1 eV too narrow in ionic ones.", "Coordinates of k are in the reciprocal axes of the conventional cell."], "caution": "Some of these results are doubtful; see the notes after them.", "structure": {"cell": {"a": 11.562, "c": 3.891}, "sites": [["Sn", "8h", 0.1081, 0.2121, 0], ["Se", "8h", 0.134, 0.6586, 0]], "relaxed_in": "r²SCAN+rVV10", "starting_structure": "a calculated one from the Alexandria database"}, "values": {"refractive_index_at_long_wavelengths": 3.11, "electronic_permittivity": 9.66, "refractive_index_at_589_nm": 3.79, "refractive_index_at_589_nm_by_polarisation": {"across c": 4.0, "along c": 3.35}, "birefringence_at_long_wavelengths": 0.318, "birefringence_at_589_nm": 0.657, "abbe_number": null, "onset_of_direct_absorption_at_1_per_μm_eV": 1.71, "onset_above_band_gap_eV": 0.41, "onset_of_direct_absorption_at_10_per_μm_eV": 2.1, "direct_absorption_at_589_nm_per_μm": 10, "efficiency_of_an_ideal_solar_cell_0.5_μm_thick_by_direct_absorption_percent": 20.1}, "measured": ["Measured on SnSe (Pnma): electronic permittivity 16 (single crystal, along c, 295 K, far-infrared reflectance).", "Measured on SnSe (Pnma): refractive index 3.8 (at 589 nm).", "Measured on SnSe (orthorhombic distorted rock salt, Pnma): refractive index 3.9 (300 K).", "Measured on SnSe (Pnma): refractive index 3.595 (long-wavelength limit, n infinity)."], "ground_state": {"method": "r²SCAN+rVV10", "program": "dft", "energy_above_hull_meV_per_atom": 121, "magnetic_order": "none"}, "notes_on_the_results": {"notes": ["Every transition is moved up by 0.27 eV, which makes the least direct gap 1.71 eV, as in HSE06. The band gap in HSE06 is 1.30 eV, and without phonons nothing is absorbed between the two.", "The transition across r²SCAN+rVV10's least direct gap, at a point near k = (0.46, 0.16, 0.34), is weak: its Kane energy 2|p|²/m is 0.16 eV, as a mean over polarisations (0.24 across c and 0.00 along c). The first transition at that point whose mean Kane energy is 1 eV or more lies 1.01 eV higher.", "Some polarisation reaches 1 per μm at 1.71 eV, and at 1.81 eV all of them do, a spread of 0.09 eV. By axis, it is first reached at 1.71 eV across c and 1.81 eV along c.", "Up to 9 eV, the mean ε₂, smoothed by 0.1 eV, has a peak of 14 at 3.7 eV.", "Light of 589 nm lies above the direct gap, so the index there is the real part of a complex one, which we haven't tested and which can change fast with the wavelength. The mean index rises by 0.1433 from 656 to 486 nm, for an Abbe number of 19.5, which doesn't count, since the crystal absorbs at or near those wavelengths.", "Sunlight (AM1.5G) offers 35.8 mA/cm² above the band gap of 1.30 eV, of which a film 500 nm thick on a mirror, with no reflection at its front, absorbs 22.0 by direct transitions. With only the radiative loss of a perfect absorber with that gap, a film's efficiency would be 20.1%. With so indirect a gap a real film also absorbs with a phonon's help, as silicon does, and could be far more efficient.", "Spin–orbit coupling, which is left out, narrows the least direct gap by 0.14 eV, and may move the onsets by as much.", "The remaining notes are on the crystal's structure and ground state.", "The crystal lies 121 meV per atom above another structure of this formula, one from the Materials Project in space group Pnma.", "At its size, the gap in r²SCAN+rVV10 is typically 20 to 40% too narrow, by our tests, and can be under half the real one."]}, "run_times": {"this_property": ["HSE06 single point with band energies (8 atoms, 81 k-points, bands at 7 k-points): 23 s on 16 vCPUs (AMD EPYC).", "r²SCAN+rVV10 single point with independent-particle optics (8 atoms, 81 k-points, 106 bands, k·p interpolation between the k-points): 45 s on 4 vCPUs (Intel Xeon).", "r²SCAN+rVV10 single point with independent-particle optics (8 atoms, 81 k-points, 1 k-point for the optics, 14 empty bands): 26 s on 4 vCPUs (Intel Xeon).", "Together these used 11 vCPU-minutes."]}}